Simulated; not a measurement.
{"molecule": "Ti(NEtMe)4", "what": "How tetrakis(ethylmethylamido)titanium ionises, takes up an electron and breaks into ions, in the gas", "formula": "C12H32N4Ti", "ligands": {"NEtMe": "ethylmethylamido"}, "about": "Each species is calculated as one molecule in vacuum, in its lowest form found. Molecules are chosen to fill series, and some have never been made.", "series": ["The ions of M(NEtMe)4, in the gas", "The ions of TiX4, in the gas", "The ions of TiCl₄₋ₙ(NEtMe)ₙ, in the gas", "The ions of Ti(NEtMe)ₙ, in the gas", "Ions by the loss of NEtMe from M(NEtMe)4, in the gas", "Ions by the loss of X from TiX4, in the gas", "Ions by the loss of NEtMe from Ti(NEtMe)ₙ, in the gas"], "method": {"program": "PySCF 2.15.1, with density fitting. Our own code converges most of its orbitals, by direct minimisation, moves the atoms, and does some of its sums in a faster order.", "structures": "Relaxed in ωB97X-D3(BJ) and def2-TZVP (def2-SVP on C and H past 12 atoms), with core potentials beyond Kr, and with diffuse s and p functions for an anion. Differences of its forces gave the harmonic vibrations. Hirshfeld's charges and spins rest on spherical, spin-restricted Hartree–Fock atoms in their ground configurations, with fractional fillings.", "search": "A neutral's shapes, conformers and spins were searched with the learned potential OrbMol-v2, and then with DFT. Each ion was relaxed in its likely spins, first in def2-SVP, from the neutral's structure, from forms that the potential proposed and, with up to 8 atoms, from stretched and bent ones. It's the lowest form that any start reached, even if its bonds changed. Other isomers weren't searched for, and may lie lower.", "energies": "Differences of single points on those structures, with all electrons and scalar relativity (X2C), in x2c-TZVPPall with diffuse s, p and d functions (on H, x2c-TZVPall with a diffuse s). Each electronic state is the lowest found in ωB97X-D3(BJ), and the other methods start from it. Open shells are unrestricted, and so is a singlet where that was found to lower it. The main method is ωB97M-V, whose VV10 term is added after convergence, and B2GP-PLYP is a double hybrid. Each species has the spin that is lowest in ωB97M-V, unless all three other functionals put another lower. PBE0, and r²SCAN more so, tend to spread a hole or an extra electron too widely, which makes such ions too stable. An anion counts only if it holds its electron, in ωB97M-V and at its own structure, since the energy of one that doesn't depends on the basis.", "shared_terms": "Every method's value includes the same spin–orbit shift, from two-component X2C with Boettger's screening, in a split-valence basis, with 30% exact and 70% non-collinear Slater exchange, whose spin part is scaled where a transition metal's spin would otherwise change. In tests that scaling itself lowered a state by up to 0.14 eV (2% of an ionisation energy), and which states had it isn't recorded. The shift can also miss much of a degenerate level's lowering, which matters most in small radicals of heavy metals. Adiabatic values and thresholds are for 0 K, with the same unscaled zero-point energies. Vertical ones have none. An affinity is positive where the anion lies below the neutral.", "neutrals_whose_search_was_refined_in_PBE0-D3(BJ)_in_dft": ["Ti(NEtMe)4", "Ti(NEtMe)3", "NEtMe"]}, "checks_against_measurements": ["On 24 measured vertical ionisation energies of transition metals' compounds (d⁰ and d¹⁰ halides and oxides, metallocenes and two carbonyls), ωB97M-V is off by a mean of 0.22 eV (2.3%), which passes the limit of 5% that was set beforehand, as do its trends. It had no case like this one, so this counts as unchecked.", "On 23 measured adiabatic ionisation energies of transition metals' compounds (small oxides, carbonyls, Cp compounds and three monofluorides), ωB97M-V is off by a mean of 0.22 eV (2.9%), which passes the limit of 5% that was set beforehand, as do its trends. It had no case like this one, so this counts as unchecked.", "On 36 measured adiabatic electron affinities of transition metals' compounds (mostly oxides and carbonyls, with only two halides), ωB97M-V is off by a mean of 0.20 eV (9.8%), which passes the limit of 12% that was set beforehand, as do its trends. It had no case like this one, so this counts as unchecked.", "On 14 measured vertical detachment energies (two thirds of them of metal halides' closed-shell anions), ωB97M-V is off by a mean of 0.13 eV (2.7%), but that is too few to judge. It gave no value for 1 more. Its mean signed error is -2.0%, and its largest is 0.22 eV. Its differences between related molecules are 17% off, and 5 of the 5 that are clearly not zero have the right sign. The other methods' mean errors are PBE0-D3(BJ) 11.1% on 14, r²SCAN-D4 15.0% on 14, B2GP-PLYP-D3(BJ) 5.4% on 14, CCSD(T) 1.2% on 14.", "On 16 measured thresholds of dissociative ionisation (of halomethanes, three hydrides and three carbonyls), ωB97M-V is off by a mean of 0.25 eV (2.1%), which passes the limit of 3% that was set beforehand, as do its trends. It had no case like this one, so this counts as unchecked.", "Vertical affinities and the other thresholds have no check of their own."], "check_of_the_search": "120 of these molecules, of up to 25 atoms, were drawn at random and calculated again from other starts, with twice the search. Of 63 main-group ones, 59 kept their ionisation energies and adiabatic affinity within 0.05 eV (about 0.5% of an ionisation energy), and in 1 a value changed by over 0.2 eV or only one search found the ion. Of 57 with a transition metal, 54 kept their ionisation energies and adiabatic affinity within 0.05 eV (about 0.5% of an ionisation energy), and in none a value changed by over 0.2 eV or only one search found the ion.", "check_in_a_second_code": "Psi4 1.11 repeated ωB97M-V's single points for 56 small molecules drawn at random, from its own first guess and with no search for the electronic state. Of 99 adiabatic ionisation energies and affinities, 88 agree within 0.02 eV (about 0.2% of an ionisation energy, or 1% of an affinity), and 9 differ by over 0.1 eV. In 8 of those Psi4's total energies are the higher, as they would be if it stopped in a higher state. The median difference is 0.3 meV. ", "doubts": ["For 53 smaller compounds of Ti(IV), ωB97M-V's adiabatic affinities were a median 0.24 eV (14%) above CCSD(T)'s, its covalent bond energies 0.31 eV (8%) below, and its thresholds of attachment 0.37 eV (15%) below. The double hybrid's medians were within about 0.1 eV."], "ionisation": {"vertical_ionisation_energy": {"eV": {"ωB97M-V": 7.33, "PBE0-D3(BJ)": 6.94, "r²SCAN-D4": 6.66, "B2GP-PLYP-D3(BJ)": 7.21}, "agreement": "They agree on its sign, and span 0.67 eV (9% of ωB97M-V's).", "of_which_eV": {"spin–orbit": 0.0}}, "adiabatic_ionisation_energy": {"eV": {"ωB97M-V": 6.68, "PBE0-D3(BJ)": 6.51, "r²SCAN-D4": 6.38, "B2GP-PLYP-D3(BJ)": 6.59}, "agreement": "They agree on its sign, and span 0.30 eV (4% of ωB97M-V's).", "of_which_eV": {"zero-point": 0.05, "spin–orbit": 0.0}}, "the_ion's_relaxation_from_the_neutral's_structure_in_ωB97M-V_eV": -0.69, "the_orbital_that_is_emptied_in_ωB97M-V": {"percent_on": {"N 2p": 75, "H 1s": 12, "C 2p": 7}, "rms_radius_Å": 2.2, "without_that_electron_it_is_a": "doublet"}}, "attachment": {"adiabatic_electron_affinity": {"eV": {"ωB97M-V": 0.6, "PBE0-D3(BJ)": 0.4, "r²SCAN-D4": 0.19, "B2GP-PLYP-D3(BJ)": 0.14}, "agreement": "They agree on its sign, and span 0.46 eV (77% of ωB97M-V's).", "of_which_eV": {"zero-point": 0.14, "spin–orbit": 0.0}}, "anion's_vertical_detachment_energy": {"eV": {"ωB97M-V": 1.13, "PBE0-D3(BJ)": 0.91, "r²SCAN-D4": 0.6, "B2GP-PLYP-D3(BJ)": 0.63}, "agreement": "They agree on its sign, and span 0.53 eV (47% of ωB97M-V's).", "of_which_eV": {"spin–orbit": 0.0}}, "the_extra_electron's_orbital_in_the_relaxed_anion_in_ωB97M-V": {"percent_on": {"Ti 3d": 91}, "rms_radius_Å": 1.2, "without_that_electron_it_is_a": "singlet"}, "notes": ["At the neutral's structure, Ti(NEtMe)4⁻ isn't bound in these calculations, so no vertical affinity is given."]}, "breaking": {"a_threshold_is": "The least energy that an electron has to bring, for two parts at rest in their lowest forms. An ion can appear later than that, since no barrier or rate of breaking is calculated, and attachment happens only at the molecule's resonances, which aren't calculated either. A negative threshold means that the step gives out energy. To break a bond into neutrals or an ion pair, an electron usually has to excite the molecule first, which can take several eV more than the energy given. Only the breaks that are listed were calculated, and another, such as one within a ligand or the loss of H2 or HX, may need less.", "breaks": [{"parts": [{"species": "Ti(NEtMe)3", "name": "tris(ethylmethylamido)titanium", "spins": {"Ti(NEtMe)3": "doublet", "Ti(NEtMe)3⁺": "singlet", "Ti(NEtMe)3⁻": "triplet"}, "in_ωB97M-V_eV": {"adiabatic ionisation energy, to Ti(NEtMe)3⁺ (rearranged)": 5.42, "adiabatic electron affinity": 0.18}, "notes": ["Ti(NEtMe)3⁺ has 3 new Ti–C contacts at a bonding distance (2.66 Å)."]}, {"species": "NEtMe", "name": "ethylmethylaminyl radical", "spins": {"NEtMe": "doublet", "NEtMe⁺": "singlet", "NEtMe⁻": "singlet"}, "in_ωB97M-V_eV": {"adiabatic ionisation energy, to NEtMe⁺ (rearranged)": 5.19, "adiabatic electron affinity": 0.57}, "notes": ["NEtMe⁺ has 1 stretched or broken C–H bond (1.97 Å) and 1 new N–H contact at a bonding distance (1.02 Å).", "In the search's def2-SVP, the lowest form with the neutral's bonds is a triplet 3.6 eV higher, which may not be a minimum."]}], "thresholds": [{"bond dissociation energy at 0 K": "Ti(NEtMe)4 → Ti(NEtMe)3 + NEtMe", "eV": {"ωB97M-V": 3.24, "PBE0-D3(BJ)": 3.25, "r²SCAN-D4": 3.31, "B2GP-PLYP-D3(BJ)": 3.64}, "agreement": "They agree on its sign, and span 0.40 eV (12% of ωB97M-V's).", "of_which_eV": {"zero-point": -0.15, "spin–orbit": 0.0}}, {"dissociative ionisation": "e⁻ + Ti(NEtMe)4 → Ti(NEtMe)3⁺ (rearranged) + NEtMe + 2 e⁻", "eV": {"ωB97M-V": 8.66, "PBE0-D3(BJ)": 8.46, "r²SCAN-D4": 8.33, "B2GP-PLYP-D3(BJ)": 8.55}, "agreement": "They agree on its sign, and span 0.33 eV (4% of ωB97M-V's).", "of_which_eV": {"zero-point": -0.08, "spin–orbit": 0.0}, "dissociation_energy_of_Ti(NEtMe)4⁺_into_these_in_ωB97M-V_eV": 1.98}, {"dissociative ionisation": "e⁻ + Ti(NEtMe)4 → Ti(NEtMe)3 + NEtMe⁺ (rearranged) + 2 e⁻", "eV": {"ωB97M-V": 8.43, "PBE0-D3(BJ)": 8.53, "r²SCAN-D4": 8.68, "B2GP-PLYP-D3(BJ)": 8.82}, "agreement": "They agree on its sign, and span 0.39 eV (5% of ωB97M-V's).", "of_which_eV": {"zero-point": -0.01, "spin–orbit": 0.0}, "dissociation_energy_of_Ti(NEtMe)4⁺_into_these_in_ωB97M-V_eV": 1.75}, {"dissociative attachment": "e⁻ + Ti(NEtMe)4 → Ti(NEtMe)3⁻ + NEtMe", "eV": {"ωB97M-V": 3.06, "PBE0-D3(BJ)": 3.05, "r²SCAN-D4": 3.15, "B2GP-PLYP-D3(BJ)": 3.59}, "agreement": "They agree on its sign, and span 0.54 eV (18% of ωB97M-V's).", "of_which_eV": {"zero-point": -0.28, "spin–orbit": 0.0}, "dissociation_energy_of_Ti(NEtMe)4⁻_into_these_in_ωB97M-V_eV": 3.66}, {"dissociative attachment": "e⁻ + Ti(NEtMe)4 → Ti(NEtMe)3 + NEtMe⁻", "eV": {"ωB97M-V": 2.68, "PBE0-D3(BJ)": 2.76, "r²SCAN-D4": 2.81, "B2GP-PLYP-D3(BJ)": 3.07}, "agreement": "They agree on its sign, and span 0.39 eV (15% of ωB97M-V's).", "of_which_eV": {"zero-point": -0.23, "spin–orbit": 0.0}, "dissociation_energy_of_Ti(NEtMe)4⁻_into_these_in_ωB97M-V_eV": 3.28}, {"ion pair": "e⁻ + Ti(NEtMe)4 → Ti(NEtMe)3⁺ (rearranged) + NEtMe⁻ + e⁻", "eV": {"ωB97M-V": 8.09, "PBE0-D3(BJ)": 7.97, "r²SCAN-D4": 7.83, "B2GP-PLYP-D3(BJ)": 7.98}, "agreement": "They agree on its sign, and span 0.26 eV (3% of ωB97M-V's).", "of_which_eV": {"zero-point": -0.16, "spin–orbit": 0.0}}]}], "notes": ["In ωB97M-V the lowest dissociative ionisation here is e⁻ + Ti(NEtMe)4 → Ti(NEtMe)3 + NEtMe⁺ (rearranged) + 2 e⁻, at 8.43 eV. Another is lower in PBE0-D3(BJ), r²SCAN-D4 and B2GP-PLYP-D3(BJ).", "In ωB97M-V the lowest dissociative attachment here is e⁻ + Ti(NEtMe)4 → Ti(NEtMe)3 + NEtMe⁻, at 2.68 eV. It's the lowest in the other methods too."]}, "structures": [{"species": "Ti(NEtMe)4", "spin": "singlet", "in_ωB97X-D3(BJ)": {"parts": [{"part": "Ti", "count": 1, "Hirshfeld_charge_e": 0.49}, {"part": "NEtMe", "count": 4, "distances_Å": {"Ti–N": 1.896}, "Hirshfeld_charge_e": -0.12}], "angles_degrees": {"N–Ti–N": [109, 110]}, "zero_point_energy_eV": 12.071, "atoms_Å": "Ti 0.000 0.000 0.000; C 3.817 1.084 -0.039; C 2.538 1.406 -0.816; N 1.334 1.348 -0.005; C 1.156 2.469 0.897; H 3.758 0.073 0.394; H 3.982 1.795 0.786; H 4.700 1.128 -0.698; H 2.428 0.691 -1.647; H 2.629 2.410 -1.278; H 1.948 2.529 1.668; H 1.148 3.434 0.352; H 0.193 2.379 1.427; C 0.107 -3.550 1.645; C -0.654 -2.222 1.650; N 0.190 -1.039 1.575; C 1.034 -0.812 2.728; H 0.727 -3.634 0.740; H -0.595 -4.400 1.664; H 0.766 -3.644 2.521; H -1.295 -2.168 2.555; H -1.346 -2.209 0.789; H 0.442 -0.793 3.664; H 1.815 -1.586 2.846; H 1.546 0.157 2.630; C -4.016 -0.175 0.204; C -2.847 0.549 0.874; N -1.723 0.795 -0.012; C -1.939 1.845 -0.990; H -4.426 0.404 -0.638; H -4.836 -0.346 0.921; H -3.689 -1.152 -0.186; H -3.204 1.511 1.297; H -2.488 -0.049 1.726; H -1.013 2.025 -1.561; H -2.221 2.801 -0.505; H -2.730 1.594 -1.721; C -1.565 -2.474 -2.625; C -0.695 -1.216 -2.668; N 0.211 -1.093 -1.540; C 1.373 -1.958 -1.602; H -0.954 -3.391 -2.607; H -2.226 -2.529 -3.505; H -2.195 -2.469 -1.721; H -0.117 -1.197 -3.614; H -1.351 -0.331 -2.688; H 2.002 -1.731 -2.486; H 1.110 -3.032 -1.647; H 2.000 -1.817 -0.705"}}, {"species": "Ti(NEtMe)4⁺", "spin": "doublet", "⟨S²⟩_in_ωB97M-V": 0.76, "starts_relaxed": {"by the learned potential": 38, "by DFT": 3}, "in_ωB97X-D3(BJ)": {"parts": [{"part": "Ti", "count": 1, "Hirshfeld_charge_e": 0.5, "Hirshfeld_spin": -0.03}, {"part": "NEtMe", "count": 1, "distances_Å": {"Ti–N": 1.854}, "Hirshfeld_charge_e": 0.05, "Hirshfeld_spin": 0.07}, {"part": "NEtMe", "count": 2, "distances_Å": {"Ti–N": 1.851}, "Hirshfeld_charge_e": 0.04, "Hirshfeld_spin": 0.01}, {"part": "NEtMe", "count": 1, "distances_Å": {"Ti–N": 2.124}, "Hirshfeld_charge_e": 0.38, "Hirshfeld_spin": 0.93}], "angles_degrees": {"N–Ti–N": [104, 105, 108, 113]}, "zero_point_energy_eV": 12.119, "atoms_Å": "Ti 0.000 0.000 0.000; C 1.236 3.433 -1.710; C 0.871 2.899 -0.327; N 1.120 1.468 -0.168; C 2.527 1.095 -0.070; H 0.668 2.913 -2.498; H 2.308 3.313 -1.927; H 1.004 4.507 -1.777; H -0.194 3.084 -0.120; H 1.436 3.442 0.451; H 3.082 1.343 -0.990; H 3.018 1.598 0.781; H 2.628 0.006 0.087; C 2.506 -1.959 2.500; C 1.376 -0.934 2.551; N 0.415 -1.059 1.460; C -0.448 -2.233 1.509; H 2.131 -2.991 2.570; H 3.198 -1.805 3.342; H 3.088 -1.866 1.568; H 1.791 0.085 2.521; H 0.833 -1.019 3.510; H 0.126 -3.173 1.437; H -1.046 -2.262 2.437; H -1.159 -2.226 0.661; C -3.934 -0.833 0.211; C -2.903 0.110 0.828; N -1.799 0.448 -0.070; C -2.149 1.365 -1.148; H -4.394 -0.405 -0.693; H -4.745 -1.032 0.929; H -3.479 -1.799 -0.059; H -3.392 1.047 1.149; H -2.479 -0.342 1.737; H -1.254 1.640 -1.731; H -2.579 2.302 -0.752; H -2.876 0.923 -1.850; C -1.515 -1.848 -2.972; C -0.215 -1.031 -2.973; N 0.461 -1.186 -1.700; C 1.472 -2.211 -1.665; H -1.311 -2.921 -2.843; H -2.030 -1.710 -3.934; H -2.183 -1.516 -2.165; H 0.444 -1.357 -3.794; H -0.447 0.035 -3.115; H 2.346 -1.868 -2.252; H 1.107 -3.136 -2.145; H 1.787 -2.417 -0.634"}}, {"species": "Ti(NEtMe)4⁻", "spin": "doublet", "⟨S²⟩_in_ωB97M-V": 0.75, "starts_relaxed": {"by the learned potential": 38, "by DFT": 3}, "in_ωB97X-D3(BJ)": {"parts": [{"part": "Ti", "count": 1, "Hirshfeld_charge_e": 0.41, "Hirshfeld_spin": 0.88}, {"part": "NEtMe", "count": 4, "distances_Å": {"Ti–N": 2.008}, "Hirshfeld_charge_e": -0.35, "Hirshfeld_spin": 0.03}], "angles_degrees": {"N–Ti–N": [104, 109, 110, 116]}, "zero_point_energy_eV": 11.926, "atoms_Å": "Ti 0.000 0.000 0.000; C 2.927 1.305 -1.190; C 2.685 1.654 0.276; N 1.507 1.038 0.825; C 1.209 1.574 2.130; H 2.061 1.592 -1.807; H 3.820 1.830 -1.573; H 3.074 0.225 -1.327; H 2.623 2.768 0.361; H 3.596 1.381 0.864; H 1.119 2.686 2.123; H 1.985 1.327 2.893; H 0.250 1.177 2.505; C -2.632 -1.879 -0.103; C -1.980 -1.998 1.273; N -0.731 -1.283 1.356; C 0.008 -1.654 2.534; H -3.599 -2.412 -0.131; H -1.969 -2.302 -0.873; H -2.805 -0.825 -0.370; H -1.824 -3.082 1.492; H -2.704 -1.652 2.053; H -0.513 -1.379 3.482; H 0.191 -2.755 2.595; H 0.992 -1.160 2.546; C 2.091 -2.388 -0.454; C 1.477 -2.010 -1.801; N 0.454 -1.005 -1.669; C -0.294 -0.850 -2.888; H 2.906 -3.121 -0.577; H 2.497 -1.501 0.060; H 1.321 -2.818 0.205; H 2.289 -1.680 -2.496; H 1.062 -2.935 -2.268; H 0.327 -0.468 -3.734; H -0.738 -1.811 -3.243; H -1.126 -0.143 -2.741; C -0.442 3.681 -0.885; C -1.119 2.403 -1.408; N -1.374 1.393 -0.408; C -2.380 1.783 0.549; H -1.085 4.219 -0.169; H 0.493 3.417 -0.366; H -0.208 4.377 -1.711; H -0.463 1.966 -2.183; H -2.060 2.691 -1.936; H -2.110 2.670 1.165; H -2.565 0.956 1.254; H -3.353 2.029 0.060"}}], "run_times": ["ωB97X-D3(BJ) relaxations of a neutral species, with its vibrations, and its single points in four functionals and with spin–orbit coupling, and its ions at that structure, its Hartree–Fock orbitals and its dipole in small fields, in PySCF (49 atoms): 5,157 s on 32 vCPUs (AMD EPYC).", "search over the ions' shapes, conformers and spins, with the learned potential OrbMol-v2, 3 runs (12 to 49 atoms): 121 to 426 s each on 4 vCPUs (AMD EPYC, Intel Xeon).", "ωB97X-D3(BJ) relaxations of a cation, with its vibrations, and its single points in four functionals and with spin–orbit coupling, in PySCF (49 atoms): 7,433 s on 32 vCPUs (AMD EPYC).", "ωB97X-D3(BJ) relaxations of an anion, with its vibrations, and its single points in four functionals and with spin–orbit coupling, in PySCF (49 atoms): 9,160 s on 32 vCPUs (Intel Xeon).", "ωB97X-D3(BJ) relaxations of a neutral species, with its vibrations, and its single points in four functionals and with spin–orbit coupling, and its ions at that structure, its Hartree–Fock orbitals and its dipole in small fields, in PySCF (37 atoms): 5,644 s on 16 vCPUs (AMD EPYC).", "ωB97X-D3(BJ) relaxations of a cation, with its vibrations, and its single points in four functionals and with spin–orbit coupling, in PySCF (37 atoms): 3,737 s on 16 vCPUs (AMD EPYC).", "ωB97X-D3(BJ) relaxations of an anion, with its vibrations, and its single points in four functionals and with spin–orbit coupling, in PySCF (37 atoms): 11,495 s on 16 vCPUs (AMD EPYC).", "ωB97X-D3(BJ) relaxations of a neutral species, with its vibrations, and its single points in four functionals and with spin–orbit coupling, and its ions at that structure, its Hartree–Fock orbitals and its dipole in small fields, in PySCF (12 atoms): 809 s on 4 vCPUs (AMD EPYC).", "ωB97X-D3(BJ) relaxations of a cation, with its vibrations, and its single points in four functionals and with spin–orbit coupling, in PySCF (12 atoms): 528 s on 4 vCPUs (AMD EPYC).", "ωB97X-D3(BJ) relaxations of an anion, with its vibrations, and its single points in four functionals and with spin–orbit coupling, in PySCF (12 atoms): 595 s on 4 vCPUs (AMD EPYC)."]}